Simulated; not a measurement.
{"formula": "CuGaO2", "space_group": "R-3m", "property": "the electronic and static permittivities, Born charges and optical vibrations at Γ", "method": {"name": "a repeat of the dielectric response, starting from the crystal as relaxed in r²SCAN", "program": "VASP 6.6.1", "run_in": "r²SCAN", "the_first_calculation_was_run_in": "r²SCAN", "as_run": ["VASP calculated the response to a field from finite fields, and the vibrations at Γ from displacements in r²SCAN, for the crystal as our DFT code relaxed it."], "by_quantity": ["birefringence: r²SCAN, of the electrons alone, at long wavelengths; in size", "refractive index: r²SCAN, of the electrons alone, at long wavelengths"], "the_first_calculation_in_general": "Perturbation theory gives the electronic permittivity and, except in most magnets, the Born charges. Where it can't take the ground state's functional, another stands in. Harmonic vibrations give the ions' part. Against measurements, r²SCAN's electronic permittivity was typically 5% off (HSE06's 2%), at worst 31% high or 66% low, and the top frequency 3%. Across 120 crystals, r²SCAN's static permittivity was typically 4% off below 20, and 21% above. Our DFT code gives the electrons' response and force constants. A repeat uses VASP. Our own scripts take slopes where runs give only forces or Berry phases, impose symmetry and sum rules, find the modes, and apply Gonze and Lee's formulas.", "caveats": ["VASP's response to a field is on a fixed k-mesh, and unlike our DFT code's has no test of its own error."]}, "notes": ["VASP calculated the response to a field from finite fields, and the vibrations at Γ from displacements in r²SCAN, for the crystal as our DFT code relaxed it.", "VASP's response to a field is on a fixed k-mesh, and unlike our DFT code's has no test of its own error. We set its finite fields up to 2.5 times as strong as those from which VASP warns of tunnelling."], "values": {"electronic_permittivity": 5.44, "static_permittivity": 9.7, "refractive_index": 2.333, "birefringence": 0.301, "lowest_optical_vibration_at_Γ_in_cm⁻¹": 133, "highest_vibration_at_Γ_without_the_longitudinal_shift_in_cm⁻¹": 726, "highest_vibration_at_Γ_with_the_longitudinal_shift_in_cm⁻¹": 757}, "structure": {"cell": {"a": 2.966, "c": 17.149}, "sites": [["Cu", "3a", 0, 0, 0], ["Ga", "3b", 0, 0, 0.5], ["O", "6c", 0, 0, 0.1079]], "relaxed_in": "r²SCAN", "starting_structure": "a calculated one from the Materials Project"}, "notes_on_the_results": {"notes": ["Electronic permittivity ε∞, with the ions held: 5.90 in the plane of a and b and 4.53 along c, with a mean of 5.44. Well below the gap and above the vibrations, the mean gives a refractive index of 2.333, and the birefringence is 0.301, with the lower index for a field along c.", "Born charges in e, as means over directions: Cu +1.00 (principal values +0.70, +0.70 and +1.60), Ga +3.21 (principal values +2.81, +3.41 and +3.41), O −2.11.", "Static permittivity, with the ions free and the cell held: 11.1 in the plane of a and b and 6.94 along c, with a mean of 9.69. Of the 4.24 that the ions add to the mean, 3.44 comes from the vibration at 393 cm⁻¹ (kinetic energy 75% O and 23% Ga) and 0.71 from that at 622 cm⁻¹ (80% O and 14% Cu). The polar vibrations' mean frequency, weighted by what each adds and taken over inverse squares, is 415 cm⁻¹.", "Optical vibrations at Γ, without the longitudinal shift, in cm⁻¹: 133* (×2), 350*, 374 (×2), 393* (×2), 622*, 726. Those marked * are infrared-active. The lowest one's kinetic energy is 60% Cu and 35% Ga, and the highest one's 100% O. With the field that a long polar wave brings, the highest frequency in any direction is 757 cm⁻¹, and that vibration's kinetic energy is 81% O."]}, "run_times": {"this_calculation": ["VASP, r²SCAN finite-field permittivity and Born charges with their ground state (4 atoms, 11×11×11 k-mesh): 47 min on 32 vCPUs (AMD EPYC).", "VASP, r²SCAN forces in one displaced cell for Γ phonons, 6 runs (4 atoms, 432 k-points): 35 to 82 s each on 16 vCPUs (AMD EPYC), summing to 4.7 min.", "Together these used 27 vCPU-hours."]}}